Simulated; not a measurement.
{"formula": "HfRhPtAu", "space_group": "I-4m2", "property": "Bader charges", "method": {"name": "r²SCAN, with Bader's analysis of the density", "program": "our DFT code", "known_error": "In our tests on over 100 crystals, our DFT code's and VASP's mean charges of an element differed by 0.01 e in the median, and by about 0.3 e at most, in perchlorates, where our DFT code's match a calculation with all the electrons."}, "notes": ["A Bader charge is not an oxidation state: in a salt it's usually smaller, and in an alloy it also counts how the atoms share the space.", "Our own script averages the atoms' charges, and gives any maximum of the density on a bond between two like atoms of a non-metal or metalloid to those atoms.", "Electrons between the atoms, as in an electride, count as an atom's unless the density has a maximum there.", "The values leave out spin–orbit coupling."], "structure": {"cell": {"a": 4.106, "c": 7.762}, "sites": [["Hf", "2a", 0, 0, 0], ["Rh", "2c", 0, 0.5, 0.25], ["Pt", "2d", 0, 0.5, 0.75], ["Au", "2b", 0, 0, 0.5]], "relaxed_in": "r²SCAN", "starting_structure": "a calculated one from the Alexandria database"}, "values": {"mean_charges_e": {"Hf": 1.9, "Rh": -0.47, "Pt": -0.87, "Au": -0.56}, "mean_basin_volumes_Å3": {"Hf": 12.0, "Rh": 16.5, "Pt": 18.9, "Au": 17.9}}, "ground_state": {"method": "r²SCAN", "program": "our DFT code", "energy_above_hull_meV_per_atom": 53, "magnetic_order": "none"}, "run_times": {"this_property": ["Our DFT code, r²SCAN single point with Bader charges (4 atoms, 3,456 k-points): 36 s on 4 vCPUs (AMD EPYC)."]}}